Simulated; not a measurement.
{"step": "CH3CHCHC* → CH2CHCHC* + H*", "face": "θ-CuAl₂(101)", "about": "Part of a network of reactions for the thermal atomic layer deposition of CuAl2 on itself. The slab was cut from the crystal at rev-vdW-DF2's lattice (a = 6.044, c = 4.870 Å), and is 6.3 Å thick, with its lowest 42% of atoms held and Al and Cu outermost. In rev-vdW-DF2 its surface energy is 20% above that of the lowest face that was tried, (001), at chemical potentials midway between those of the film's equilibria with its two neighbouring solids. In rev-vdW-DF2's tests of this slab with Cl, CO and an adatom, a finer k-mesh than the energies' moved an energy of adsorption by up to 0.03 eV (2.5%), a wider cell (where the site was the same) by 0.01 eV (1.1%), and more held layers by 0.11 eV (10.4%), where the percentages are of those energies' mean size. By rev-vdW-DF2's static energies this ending would take up more Al even at the film's Al-poor limit, so a lone fragment here binds to a face that would probably be partly covered. The film is taken to be this form of the crystal, though it may grow in another, or be amorphous.", "method": "Plane-wave PAW DFT in our DFT code. rev-vdW-DF2 made the structures and vibrations, from starts that learned potentials proposed, and r²SCAN+rVV10, optB88-vdW and RPBE are single points on those structures. optB88-vdW is close kin to rev-vdW-DF2, so their agreement shows little, and RPBE has no dispersion, so it binds large fragments too weakly. A star marks what is adsorbed. Each fragment is alone in its cell on a clean face, where a film that grows is crowded and rough. Energies are electronic, with no zero-point energy unless they say so. The slab is Al48Cu24, with its lowest 30 atoms held, in a cell of 1.41 nm² by 25 Å, with a dipole correction. Its k-mesh is 2×2 shifted for structures and 3×3 shifted for energies, which are extrapolated from a Gaussian smearing of 0.2 eV. Each energy had a search for lower electronic states. rev-vdW-DF2's also tested for a magnet, and the other methods have spin only where it found one. Wavenumbers are with the slab held still, so by the reduced mass the stretch of a bond to one of its atoms is too low, by up to about half where that atom is much the lighter. Reactants and products are each at their lowest found, and apart, from runs that aren't among those timed here. Atoms count as bonded within 1.22 times the sum of their covalent radii plus 0.1 Å, and hollows of different stacking aren't told apart.", "search": "The learned potential PET-MAD began 18 scans and 40 guesses with the bonds half made, and refined the lowest, which it also tried at 24 other places. Another learned potential climbed from 32 copies of the lowest tops. DFT tried 4 of the lowest paths, and a lower one may exist. Moves between sites and conformers are taken to be faster than the step. One calculator jumped between all these structures, which is the likely cause of any warning on its trajectory's energy.", "known_errors": ["Against 15 barriers of small molecules on Ru, Rh, Ir and NiAl, derived from measurements (three are those of functionals that match molecular beams, one of them RPBE), the mean absolute error was 0.41 eV (46% of the mean size) in rev-vdW-DF2, 0.50 (55%) in r²SCAN+rVV10, 0.35 (39%) in optB88-vdW and 0.16 (18%) in RPBE. On average rev-vdW-DF2 put the 7 from the gas 0.56 eV (77%) too low, the 5 splittings on the surface 0.29 eV (31%) too low and the 3 recombinations 0.28 eV (22%) too high. In rev-vdW-DF2, 29 differences between them of over 0.2 eV (0.87 on average) were 58% off, and 86% had the right sign. So rev-vdW-DF2 missed our pass mark (0.2 eV and 25%, with differences under 50% off and 85% right in sign). RPBE met it. Trends between faces are barely tested. No measured case had a halogen, a precursor or a large ligand, or was on Mo or a silicide.", "A random 162 steps were searched again on PET-MAD alone, about three times as hard and from another seed. In rev-vdW-DF2 its top was over 0.1 eV lower (about 14% of a typical barrier) in 24, and that much higher in 11. Only 10 of the lower ones were converged saddles that lead to the products, and those were at most 0.5 eV lower.", "As a test of the program alone, VASP made r²SCAN+rVV10 single points on the same structures for 1099 steps of smaller fragments without spin. Its barriers differed from our DFT code's by a mean 0.004 eV (0.6% of their mean size), and by at most 0.03."], "outcome": "The top is a saddle that was converged on DFT's forces, with a negative curvature along its mode. DFT relaxations from its two sides gave the structures before and after it. Those could stop at 0.05 eV/Å, so either may be a shelf and no true minimum.", "top_above_the_reactants_eV": {"rev-vdW-DF2": 1.26, "r²SCAN+rVV10": 1.25, "optB88-vdW": 1.31, "RPBE": 1.34, "range": "0.09 eV, 7% of their mean size (0.06 eV without RPBE)"}, "reaction_energy_eV": {"rev-vdW-DF2": 0.3, "r²SCAN+rVV10": 0.21, "optB88-vdW": 0.3, "RPBE": 0.55, "range": "0.34 eV, 100% of their mean size (0.09 eV without RPBE)", "signs": "agree"}, "rates": {"about": "By transition-state theory, at kT/h over the highest in free energy of the top and the two sides, with no tunnelling, diffusion or count of equivalent paths. Where two fragments meet, a constant is per site, and is to be multiplied by both coverages. The adsorbate's atoms vibrate harmonically on a rigid slab, with imaginary modes and those under 50 cm⁻¹ raised to that, which understates the entropy of what is loosely bound.", "°C": [200, 300, 400], "forward": {"rev-vdW-DF2_zero_point_change_to_the_top_eV": -0.17, "rev-vdW-DF2_prefactor_over_the_top_at_300_°C_per_s": "3.2e+12", "log10_rate_constant_per_s": {"rev-vdW-DF2": [0.8, 2.9, 4.4], "r²SCAN+rVV10": [1.0, 3.0, 4.5], "optB88-vdW": [0.3, 2.5, 4.0], "RPBE": [0.0, 2.2, 3.8], "range": [1.0, 0.8, 0.7], "range_without_RPBE": [0.7, 0.5, 0.5]}}, "backward": {"rev-vdW-DF2_zero_point_change_to_the_top_eV": -0.04, "rev-vdW-DF2_prefactor_over_the_top_at_300_°C_per_s": "1.3e+13", "log10_rate_constant_per_s": {"rev-vdW-DF2": [3.2, 4.9, 6.2], "r²SCAN+rVV10": [2.4, 4.3, 5.7], "optB88-vdW": [2.7, 4.5, 5.9], "RPBE": [5.0, 6.5, 7.5], "range": [2.6, 2.2, 1.8], "range_without_RPBE": [0.8, 0.6, 0.5]}}}, "in_rev-vdW-DF2": {"apart": {"CH3CHCHC*": "C to 2 Al and 1 Cu; C to 1 Cu; C to 1 Al", "CH2CHCHC*": "C to 3 Al; C to 1 Cu (×2); C to 1 Al", "H*": "H to 1 Al and 1 Cu"}, "along_the_path": {"before": {"eV_against_the_top_on_the_structures_mesh": -1.24, "parting_C6–H8_Å": 1.1, "bonded": "C to 2 Al and 1 Cu; C to 1 Cu; C to 1 Al"}, "top": {"eV_against_the_top_on_the_structures_mesh": 0.0, "parting_C6–H8_Å": 1.57, "bonded": "C to 2 Al and 1 Cu; C to 1 Cu; C to 1 Al (×2); H to 1 Al"}, "after": {"eV_against_the_top_on_the_structures_mesh": -0.69, "parting_C6–H8_Å": 3.56, "bonded": "C to 2 Al and 1 Cu; C to 1 Cu; H to 1 Al and 1 Cu"}}, "at_the_top": {"bonds_to_the_slab_Å": {"C1–Al(s)": [2.0, 2.02], "C1–Cu(s)": [2.08], "C2–Cu(s)": [2.18], "C4–Al(s)": [2.17], "C6–Al(s)": [2.37], "H8–Al(s)": [1.84]}, "own_bonds_Å": {"C1–C2": 1.41, "C2–H3": 1.1, "C2–C4": 1.48, "C4–H5": 1.1, "C4–C6": 1.43, "C6–H7": 1.1, "C6–H9": 1.09}, "bader_charge_e": -2.15, "bader_charges_e": {"C1": -1.39, "C2": -0.09, "H3": 0.03, "C4": -0.39, "H5": 0.03, "C6": -0.13, "H7": 0.05, "H8": -0.32, "H9": 0.06}, "work_function_eV": {"clean": 4.6, "with_it": 4.22}, "d_band_centre_of_the_bonded_atoms_when_clean_eV": -3.3, "largest_move_of_a_slab_atom_Å": 0.56, "wavenumbers_cm-1": "998i 95 201 250 269 345 391 450 460 473 621 705 821 866 1003 1043 1109 1180 1210 1292 1324 1381 1419 2962 2992 3010 3100", "structure_Å": "C1 0.00 0.00 0.88; C2 0.07 -1.20 1.61; H3 -0.77 -1.55 2.23; C4 1.31 -2.00 1.70; H5 2.25 -1.44 1.59; C6 1.40 -3.32 2.25; H7 0.50 -3.78 2.67; H8 1.66 -4.41 1.15; H9 2.33 -3.62 2.73; Al(s) 1.45 0.42 -0.46; Cu(s) -0.68 -1.48 -0.42; Al(s) -1.47 1.11 0.09; Al(s) 1.14 -3.18 -0.11"}}, "doubts": ["Some of these results are doubtful; see the notes after them."], "notes_on_the_results": {"doubts": ["CH2CHCHC* moves an atom of the slab by 0.88 Å, so it doesn't simply lie on the face as that was cut."]}, "run_times": ["a search for a fragment's poses with the learned potential PET-MAD (81 atoms): 701 s on 16 vCPUs (Intel Xeon).", "a search for a step's saddles with the learned potential PET-MAD (81 atoms): 690 s on 16 vCPUs (Intel Xeon).", "rev-vdW-DF2 search for a saddle and its ends in our DFT code, with the learned potential PET-MAD choosing the steps, 2 runs (81 atoms): 567 to 1,058 s each on 16 vCPUs (AMD EPYC).", "rev-vdW-DF2 relaxation of a slab in our DFT code (72 atoms): 53 s on 16 vCPUs (Intel Xeon).", "rev-vdW-DF2 single point on a slab in our DFT code, with a search for lower electronic states, 3 runs (72 to 81 atoms): 18 to 318 s each on 16 vCPUs (AMD EPYC, Intel Xeon).", "r²SCAN+rVV10 single point on a slab in our DFT code, with a search for lower electronic states, 2 runs (72 to 81 atoms): 237 to 322 s each on 16 vCPUs (Intel Xeon).", "optB88-vdW single point on a slab in our DFT code, with a search for lower electronic states, 2 runs (72 to 81 atoms): 32 to 49 s each on 16 vCPUs (AMD EPYC, Intel Xeon).", "RPBE single point on a slab in our DFT code, with a search for lower electronic states, 2 runs (72 to 81 atoms): 27 to 61 s each on 16 vCPUs (AMD EPYC, Intel Xeon).", "searches for saddles and their ends with a learned potential, and not DFT (81 atoms): 26 s on one shared H100.", "rev-vdW-DF2 force constants of an adsorbate by finite differences in our DFT code, 2 runs (81 atoms): 480 to 836 s each on 16 vCPUs (Intel Xeon)."]}